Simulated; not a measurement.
{"series": "A free film of polar orthorhombic (Pca2₁) ZrO2 with (010) faces, 8 layers of cations thick, at its crystal's own lattice, with both faces ended alike", "what_changes": "the ending", "about": "These values are gathered from the members' own records, and the series may have further members that aren't given here. A pair of members is compared in the methods that have both. The methods disagree on it if two put it in opposite orders, each by more than any stated margin, and it's otherwise too close to tell if one is within that margin. Signs are counted likewise. A percentage is null where the mean size is within the margin. Agreement between methods doesn't show that they're right.", "quantities": [{"quantity": "the film's gap, in eV", "methods_and_checks": [{"for": ["bare"], "about": "Single points, in VASP unless another code is named, on r²SCAN+rVV10 structures that the learned potential PET-MAD searched, at 0 K with static nuclei. One-shot HSE06 is HSE06's energy and levels on r²SCAN+rVV10's orbitals, without self-consistency. The crystals' ionisation energies in HSE06, one-shot or self-consistent, against 9 from photoemission on oxides and GaN: 7% off on average (our mark is 10%), and 3 are too large in size; the changes between them are 71% off (mark 50%), and 24 of 27 go the right way. This missed our marks. A search with twice the effort, from another seed, found a lower form, by over 0.02 J/m², in 0 of 40 bare films that keep their phase. The largest gain was 0.00 J/m², or 0% of their mean surface energy. The records give the forms so found, but a film with no such start may have missed as much. One-shot gaps are wider than self-consistent ones by 10% in TiO2, 32% in CeO2, and within 5% of them in our other compounds that had both."}, {"for": ["2 × (H2O taken up) on each face"], "about": "Single points, in VASP unless another code is named, on r²SCAN+rVV10 structures that the learned potential PET-MAD searched, at 0 K with static nuclei. One-shot HSE06 is HSE06's energy and levels on r²SCAN+rVV10's orbitals, without self-consistency. The crystals' ionisation energies in HSE06, one-shot or self-consistent, against 9 from photoemission on oxides and GaN: 7% off on average (our mark is 10%), and 3 are too large in size; the changes between them are 71% off (mark 50%), and 24 of 27 go the right way. This missed our marks. A search with twice the effort, from another seed, found a lower form, by over 0.02 J/m², in 3 of 34 films with an ending or moved ions that keep their phase. The largest gain was 0.09 J/m², or 8% of their mean surface energy. The records give the forms so found, but a film with no such start may have missed as much. With hydrogen on the faces, the levels depend on which of several nearly tied arrangements is lowest. In 33 of our first 94 watered films with several forms, those within 0.1 eV of each other differed by over 0.5 eV in the vacuum's step, and by up to 1.9 eV, or 30% of an ionisation energy. One-shot gaps are wider than self-consistent ones by 10% in TiO2, 32% in CeO2, and within 5% of them in our other compounds that had both."}, {"for": ["2 × (O replaced by 2 F) on each face"], "about": "Single points, in VASP unless another code is named, on r²SCAN+rVV10 structures that the learned potential PET-MAD searched, at 0 K with static nuclei. One-shot HSE06 is HSE06's energy and levels on r²SCAN+rVV10's orbitals, without self-consistency. The crystals' ionisation energies in HSE06, one-shot or self-consistent, against 9 from photoemission on oxides and GaN: 7% off on average (our mark is 10%), and 3 are too large in size; the changes between them are 71% off (mark 50%), and 24 of 27 go the right way. This missed our marks. A search with twice the effort, from another seed, found a lower form, by over 0.02 J/m², in 3 of 34 films with an ending or moved ions that keep their phase. The largest gain was 0.09 J/m², or 8% of their mean surface energy. The records give the forms so found, but a film with no such start may have missed as much. One-shot gaps are wider than self-consistent ones by 10% in TiO2, 32% in CeO2, and within 5% of them in our other compounds that had both."}], "members": [{"member": "bare", "note": "A film that we count as having left this phase is 0.12 J/m² lower in r²SCAN+rVV10. Any faces with which it leaves its phase are passed over, so its faces needn't be those that it has at other thicknesses.", "r²SCAN+rVV10": 4.12, "one-shot HSE06": 5.27, "HSE06": 5.17}, {"member": "2 × (H2O taken up) on each face", "note": "The bare film that its change counts from is only metastable, 0.12 J/m² over one that has left the phase, in r²SCAN+rVV10.", "r²SCAN+rVV10": 4.44, "one-shot HSE06": 5.68, "HSE06": 5.57}, {"member": "2 × (O replaced by 2 F) on each face", "note": "It lies on another cut of the crystal than the one that breaks the fewest bonds, on which it ended higher or left its phase. Like films may lie on either cut, and a difference between them can be mainly due to that. The bare film that its change counts from lies on another cut of the crystal, so that change includes rearranging the film from one cut to the other. The bare film that its change counts from is only metastable, 0.12 J/m² over one that has left the phase, in r²SCAN+rVV10.", "r²SCAN+rVV10": 4.43, "one-shot HSE06": 5.68, "HSE06": 5.57}], "agreement": {"margin": 0.05, "all methods": {"on_each_member's_sign": {"agree": 3, "disagree": 0}, "on_each_pair's_order": {"agree": 2, "disagree": 0, "too_close_to_tell": 1}}, "one-shot HSE06 against r²SCAN+rVV10": {"on_each_member's_sign": {"agree": 3, "disagree": 0}, "on_each_pair's_order": {"agree": 2, "disagree": 0, "too_close_to_tell": 1}, "mean_difference": 1.21, "mean_absolute_difference_as_percent_of_the_mean_size": 28.0, "mean_absolute_difference_in_changes_between_members_as_percent_of_their_mean_size": 31.3}, "HSE06 against r²SCAN+rVV10": {"on_each_member's_sign": {"agree": 3, "disagree": 0}, "on_each_pair's_order": {"agree": 2, "disagree": 0, "too_close_to_tell": 1}, "mean_difference": 1.11, "mean_absolute_difference_as_percent_of_the_mean_size": 25.6, "mean_absolute_difference_in_changes_between_members_as_percent_of_their_mean_size": 28.1}}}, {"quantity": "the crystal's ionisation energy through the film's faces, as their mean, in eV", "methods_and_checks": [{"for": ["bare"], "about": "Single points, in VASP unless another code is named, on r²SCAN+rVV10 structures that the learned potential PET-MAD searched, at 0 K with static nuclei. One-shot HSE06 is HSE06's energy and levels on r²SCAN+rVV10's orbitals, without self-consistency. The crystals' ionisation energies in HSE06, one-shot or self-consistent, against 9 from photoemission on oxides and GaN: 7% off on average (our mark is 10%), and 3 are too large in size; the changes between them are 71% off (mark 50%), and 24 of 27 go the right way. This missed our marks. A search with twice the effort, from another seed, found a lower form, by over 0.02 J/m², in 0 of 40 bare films that keep their phase. The largest gain was 0.00 J/m², or 0% of their mean surface energy. The records give the forms so found, but a film with no such start may have missed as much. One-shot gaps are wider than self-consistent ones by 10% in TiO2, 32% in CeO2, and within 5% of them in our other compounds that had both."}, {"for": ["2 × (H2O taken up) on each face"], "about": "Single points, in VASP unless another code is named, on r²SCAN+rVV10 structures that the learned potential PET-MAD searched, at 0 K with static nuclei. One-shot HSE06 is HSE06's energy and levels on r²SCAN+rVV10's orbitals, without self-consistency. The crystals' ionisation energies in HSE06, one-shot or self-consistent, against 9 from photoemission on oxides and GaN: 7% off on average (our mark is 10%), and 3 are too large in size; the changes between them are 71% off (mark 50%), and 24 of 27 go the right way. This missed our marks. A search with twice the effort, from another seed, found a lower form, by over 0.02 J/m², in 3 of 34 films with an ending or moved ions that keep their phase. The largest gain was 0.09 J/m², or 8% of their mean surface energy. The records give the forms so found, but a film with no such start may have missed as much. With hydrogen on the faces, the levels depend on which of several nearly tied arrangements is lowest. In 33 of our first 94 watered films with several forms, those within 0.1 eV of each other differed by over 0.5 eV in the vacuum's step, and by up to 1.9 eV, or 30% of an ionisation energy. One-shot gaps are wider than self-consistent ones by 10% in TiO2, 32% in CeO2, and within 5% of them in our other compounds that had both."}, {"for": ["2 × (O replaced by 2 F) on each face"], "about": "Single points, in VASP unless another code is named, on r²SCAN+rVV10 structures that the learned potential PET-MAD searched, at 0 K with static nuclei. One-shot HSE06 is HSE06's energy and levels on r²SCAN+rVV10's orbitals, without self-consistency. The crystals' ionisation energies in HSE06, one-shot or self-consistent, against 9 from photoemission on oxides and GaN: 7% off on average (our mark is 10%), and 3 are too large in size; the changes between them are 71% off (mark 50%), and 24 of 27 go the right way. This missed our marks. A search with twice the effort, from another seed, found a lower form, by over 0.02 J/m², in 3 of 34 films with an ending or moved ions that keep their phase. The largest gain was 0.09 J/m², or 8% of their mean surface energy. The records give the forms so found, but a film with no such start may have missed as much. One-shot gaps are wider than self-consistent ones by 10% in TiO2, 32% in CeO2, and within 5% of them in our other compounds that had both."}], "members": [{"member": "bare", "note": "A film that we count as having left this phase is 0.12 J/m² lower in r²SCAN+rVV10. Any faces with which it leaves its phase are passed over, so its faces needn't be those that it has at other thicknesses.", "r²SCAN+rVV10": 7.6, "one-shot HSE06": 8.35, "HSE06": 8.35}, {"member": "2 × (H2O taken up) on each face", "note": "The bare film that its change counts from is only metastable, 0.12 J/m² over one that has left the phase, in r²SCAN+rVV10.", "r²SCAN+rVV10": 7.19, "one-shot HSE06": 7.94, "HSE06": 7.98}, {"member": "2 × (O replaced by 2 F) on each face", "note": "It lies on another cut of the crystal than the one that breaks the fewest bonds, on which it ended higher or left its phase. Like films may lie on either cut, and a difference between them can be mainly due to that. The bare film that its change counts from lies on another cut of the crystal, so that change includes rearranging the film from one cut to the other. The bare film that its change counts from is only metastable, 0.12 J/m² over one that has left the phase, in r²SCAN+rVV10.", "r²SCAN+rVV10": 8.09, "one-shot HSE06": 8.84, "HSE06": 8.88}], "agreement": {"margin": 0.05, "all methods": {"on_each_member's_sign": {"agree": 3, "disagree": 0}, "on_each_pair's_order": {"agree": 3, "disagree": 0}}, "one-shot HSE06 against r²SCAN+rVV10": {"on_each_member's_sign": {"agree": 3, "disagree": 0}, "on_each_pair's_order": {"agree": 3, "disagree": 0}, "mean_difference": 0.75, "mean_absolute_difference_as_percent_of_the_mean_size": 9.8, "mean_absolute_difference_in_changes_between_members_as_percent_of_their_mean_size": 0.0}, "HSE06 against r²SCAN+rVV10": {"on_each_member's_sign": {"agree": 3, "disagree": 0}, "on_each_pair's_order": {"agree": 3, "disagree": 0}, "mean_difference": 0.777, "mean_absolute_difference_as_percent_of_the_mean_size": 10.2, "mean_absolute_difference_in_changes_between_members_as_percent_of_their_mean_size": 4.4}}}, {"quantity": "the mean surface stress, in N/m", "methods_and_checks": [{"for": ["bare"], "about": "Single points, in VASP unless another code is named, on r²SCAN+rVV10 structures that the learned potential PET-MAD searched, at 0 K with static nuclei. One-shot HSE06 is HSE06's energy and levels on r²SCAN+rVV10's orbitals, without self-consistency. It hasn't been checked against measurements. A search with twice the effort, from another seed, found a lower form, by over 0.02 J/m², in 0 of 40 bare films that keep their phase. The largest gain was 0.00 J/m², or 0% of their mean surface energy. The records give the forms so found, but a film with no such start may have missed as much."}, {"for": ["2 × (H2O taken up) on each face", "2 × (O replaced by 2 F) on each face"], "about": "Single points, in VASP unless another code is named, on r²SCAN+rVV10 structures that the learned potential PET-MAD searched, at 0 K with static nuclei. One-shot HSE06 is HSE06's energy and levels on r²SCAN+rVV10's orbitals, without self-consistency. It hasn't been checked against measurements. A search with twice the effort, from another seed, found a lower form, by over 0.02 J/m², in 3 of 34 films with an ending or moved ions that keep their phase. The largest gain was 0.09 J/m², or 8% of their mean surface energy. The records give the forms so found, but a film with no such start may have missed as much."}], "members": [{"member": "bare", "note": "A film that we count as having left this phase is 0.12 J/m² lower in r²SCAN+rVV10. Any faces with which it leaves its phase are passed over, so its faces needn't be those that it has at other thicknesses.", "r²SCAN+rVV10": -0.52}, {"member": "2 × (H2O taken up) on each face", "note": "The bare film that its change counts from is only metastable, 0.12 J/m² over one that has left the phase, in r²SCAN+rVV10.", "r²SCAN+rVV10": -1.07}, {"member": "2 × (O replaced by 2 F) on each face", "note": "It lies on another cut of the crystal than the one that breaks the fewest bonds, on which it ended higher or left its phase. Like films may lie on either cut, and a difference between them can be mainly due to that. The bare film that its change counts from lies on another cut of the crystal, so that change includes rearranging the film from one cut to the other. The bare film that its change counts from is only metastable, 0.12 J/m² over one that has left the phase, in r²SCAN+rVV10.", "r²SCAN+rVV10": 0.63}]}, {"quantity": "the polar shift in the film's middle, as a percentage of the crystal's", "methods_and_checks": [{"for": ["bare"], "about": "Single points, in VASP unless another code is named, on r²SCAN+rVV10 structures that the learned potential PET-MAD searched, at 0 K with static nuclei. One-shot HSE06 is HSE06's energy and levels on r²SCAN+rVV10's orbitals, without self-consistency. It hasn't been checked against measurements. A search with twice the effort, from another seed, found a lower form, by over 0.02 J/m², in 0 of 40 bare films that keep their phase. The largest gain was 0.00 J/m², or 0% of their mean surface energy. The records give the forms so found, but a film with no such start may have missed as much."}, {"for": ["2 × (H2O taken up) on each face"], "about": "Single points, in VASP unless another code is named, on r²SCAN+rVV10 structures that the learned potential PET-MAD searched, at 0 K with static nuclei. One-shot HSE06 is HSE06's energy and levels on r²SCAN+rVV10's orbitals, without self-consistency. It hasn't been checked against measurements. A search with twice the effort, from another seed, found a lower form, by over 0.02 J/m², in 3 of 34 films with an ending or moved ions that keep their phase. The largest gain was 0.09 J/m², or 8% of their mean surface energy. The records give the forms so found, but a film with no such start may have missed as much. With hydrogen on the faces, the levels depend on which of several nearly tied arrangements is lowest. In 33 of our first 94 watered films with several forms, those within 0.1 eV of each other differed by over 0.5 eV in the vacuum's step, and by up to 1.9 eV, or 30% of an ionisation energy."}, {"for": ["2 × (O replaced by 2 F) on each face"], "about": "Single points, in VASP unless another code is named, on r²SCAN+rVV10 structures that the learned potential PET-MAD searched, at 0 K with static nuclei. One-shot HSE06 is HSE06's energy and levels on r²SCAN+rVV10's orbitals, without self-consistency. It hasn't been checked against measurements. A search with twice the effort, from another seed, found a lower form, by over 0.02 J/m², in 3 of 34 films with an ending or moved ions that keep their phase. The largest gain was 0.09 J/m², or 8% of their mean surface energy. The records give the forms so found, but a film with no such start may have missed as much."}], "members": [{"member": "bare", "note": "A film that we count as having left this phase is 0.12 J/m² lower in r²SCAN+rVV10. Any faces with which it leaves its phase are passed over, so its faces needn't be those that it has at other thicknesses.", "r²SCAN+rVV10": 103.0}, {"member": "2 × (H2O taken up) on each face", "note": "The bare film that its change counts from is only metastable, 0.12 J/m² over one that has left the phase, in r²SCAN+rVV10.", "r²SCAN+rVV10": 103.0}, {"member": "2 × (O replaced by 2 F) on each face", "note": "It lies on another cut of the crystal than the one that breaks the fewest bonds, on which it ended higher or left its phase. Like films may lie on either cut, and a difference between them can be mainly due to that. The bare film that its change counts from lies on another cut of the crystal, so that change includes rearranging the film from one cut to the other. The bare film that its change counts from is only metastable, 0.12 J/m² over one that has left the phase, in r²SCAN+rVV10.", "r²SCAN+rVV10": 98.0}]}]}